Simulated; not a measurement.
{"formula": "Y2ScGa9", "space_group": "P4/mmm", "property": "relaxed structure and formation energy", "method": {"name": "r²SCAN", "program": "dft", "known_error": "On alloys and other crystals with few anions or none in our tests, it missed measured formation enthalpies by 0.05 eV per atom and volumes by 1.5% on average. Its competing phases and elements may have used any of our builds. Put on one zero, their energies agreed within 0.13 meV per atom in nine of ten, but about one magnetic run in fifty ended in another state."}, "notes": ["A learned potential took the relaxation's first steps, and DFT finished it. No distortion of lower symmetry was looked for, except any that an order of spins or orbitals brings, so the crystal may be unstable against one.", "The hull is built from a list of measured and predicted phases of these elements, in the same method. Most of those were relaxed by a learned potential and then loosely by DFT, which in a few left the potential's cell as it was.", "In our tests the cohesive energies of 22 transition metals missed by 0.4 eV per atom on average, and a compound carries its elements' errors in proportion.", "The states at the Fermi level are averaged over about 0.1 eV.", "A label such as Ga1 counts that element's sites, in the structure's order.", "The formation energy is relative to hcp Y (ferromagnetic in r²SCAN, unlike the real metal; the moments lower that metal by about 40 meV per Y atom), hcp Sc (ferromagnetic in r²SCAN, unlike the real metal; the moments lower that metal by about 40 meV per Sc atom) and α-Ga.", "Our list of phases has no other structure of this formula, so none was compared."], "structure": {"cell": {"a": 4.193, "c": 12.579}, "sites": [["Y", "2g", 0, 0, 0.3284], ["Sc", "1a", 0, 0, 0], ["Ga", "1c", 0.5, 0.5, 0], ["Ga", "2e", 0, 0.5, 0.5], ["Ga", "2h", 0.5, 0.5, 0.3338], ["Ga", "4i", 0, 0.5, 0.1579]], "relaxed_in": "r²SCAN", "before_relaxation": {"source": "a calculated one from the Alexandria database", "space_group": "P4/mmm", "cell": {"a": 4.233, "c": 12.665}, "sites": [["Y", "2g", 0, 0, 0.3291], ["Sc", "1a", 0, 0, 0], ["Ga", "1c", 0.5, 0.5, 0], ["Ga", "2e", 0, 0.5, 0.5], ["Ga", "2h", 0.5, 0.5, 0.3326], ["Ga", "4i", 0, 0.5, 0.1587]]}}, "values": {"formation_energy_eV_per_atom": -0.524, "energy_above_hull_meV_per_atom": 39, "cohesive_energy_eV_per_atom": 3.68, "band_gap_eV": 0.0, "states_at_fermi_level_per_eV_per_atom": 0.42, "unenhanced_sommerfeld_coefficient_mJ_per_K2_per_mol_of_atoms": 0.98, "density_g_per_cm3": 6.38, "volume_Å3_per_atom": 18.43, "magnetic_order": "none", "dimensions_of_bonding": 3, "is_polar": false, "nearest_neighbours_Å": {"Ga–Ga": 2.89, "Sc–Ga": 2.89, "Y–Ga": 2.97}, "neighbours": {"Y": "12 Ga (4 at 2.97, 4 at 3.00 and 4 at 3.01 Å) [cuboctahedron]", "Sc": "12 Ga (8 at 2.89 and 4 at 2.97 Å) [cuboctahedron]", "Ga1": "8 Ga at 2.89 Å and 4 Sc at 2.97 Å [cuboctahedron]", "Ga2": "8 Ga (4 at 2.96 and 4 at 2.97 Å) and 4 Y at 3.01 Å [cuboctahedron]", "Ga3": "8 Ga (4 at 2.96 and 4 at 3.05 Å) and 4 Y at 2.97 Å [cuboctahedron]", "Ga4": "2 Sc at 2.89 Å, 8 Ga (2 at 2.89, 4 at 2.97 and 2 at 3.05 Å) and 2 Y at 3.00 Å [cuboctahedron]"}, "lowest_mixture_of_other_formulas": [{"formula": "Y3Ga8", "space_group": "C2/m", "share_of_atoms": 0.55, "formation_energy_eV_per_atom": -0.64, "structure_is_by_analogy": true}, {"formula": "ScGa3", "space_group": "Pm-3m", "share_of_atoms": 0.333, "formation_energy_eV_per_atom": -0.513, "structure_is_from": "the Materials Project"}, {"formula": "YGa6", "space_group": "P4/nbm", "share_of_atoms": 0.117, "formation_energy_eV_per_atom": -0.345, "structure_is_from": "the Materials Project"}], "energy_above_that_mixture_meV_per_atom": 39}, "notes_on_the_results": {"notes": ["The relaxed crystal is itself among the listed phases, one from Alexandria.", "No moments survive from a start with parallel spins."]}, "run_times": {"relaxation_and_ground_state": ["The learned potential PET-MAD, first guess at the structure, which DFT may not use (12 atoms): 12 s on 4 vCPUs (Intel Xeon).", "r²SCAN single point, 4 runs (12 atoms): from 10 s (144 k-points, light settings) to 14 s (144 k-points, spin-polarised, light settings) on 4 vCPUs (AMD EPYC), summing to 49 s.", "r²SCAN relaxation (12 atoms, 243 k-points, 4 steps): 8 s on 16 vCPUs (AMD EPYC).", "r²SCAN single point with band energies (12 atoms, 196 k-points, bands at 121 k-points): 11 s on 16 vCPUs (AMD EPYC).", "Together these used 9.1 vCPU-minutes."]}}